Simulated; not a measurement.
{"material": "amorphous Al₅₇Si₃₃Y₁₀ oxide", "family": "silicate glasses and oxynitrides", "design": {"base": "Al", "second": "Y", "second_percent": 10, "third": "Si", "third_percent": 33, "fourth": null, "fourth_percent": 0, "nitrogen": 0}, "nominal_atomic_percent": {"Al": 21.39, "O": 62.48, "Si": 12.38, "Y": 3.75}, "method": "One cell of this glass, which learned potentials quenched from the melt and DFT then relaxed. One cell's values scatter about the glass's. Springs kept the hot anions from pairing. So fast a quench leaves more disorder than a real glass has, and the composition may really crystallise or unmix. VASP then calculated the cells in r²SCAN+rVV10 at one k-point, without spin. A cell counts as relaxed if no force is over 0.15 eV/Å. A learned potential proposes how the ions follow a strain or a field, and directions in which it slides are pinned. That can leave one cell's modulus a fifth too high. The moduli are Voigt's averages, an upper bound. Neighbours are counted within 1.32 times the cation's usual distance to its three nearest anions, and their means are over the cations. The mean bond length averages each kind of bond's median. The formation energy is from the elements' crystals and molecules, whose runs had their own cutoff and k-meshes, with no correction. The electrons' responses are plain r²SCAN's. The spectrum is of independent electrons on a finer mesh, with the empty bands raised by HSE06's shift. Tauc's line is fitted where α is 30,000 to 200,000 per cm, and no gap is given where it ends well below the cells' lowest transitions. The index is at 633 nm, from ε∞ in a finite field, with that spectrum's dispersion.", "check_against_measurements": {"summary": "Against measurements on dense films and bulk glasses of oxides and oxynitrides, this method's mean error, and its root-mean-square error in a change, were: density 1% low and 5% (45 cases); Young's modulus 18% low and 21% (29 cases); index 1% high and 3% (34 cases); dielectric constant κ 3% low and 37% (76 cases); Tauc gap 13% low and 23% (31 cases, and 1 with no value). Over amorphous materials of all sorts, they were 1% high and 2% for 50 bond lengths, and 1% high and 13% for 53 coordination numbers. No formation energy or thermal conductivity was compared.", "properties": {"density": {"bar": "met", "least_change_taken_as_resolved": "12%"}, "Young's modulus": {"bar": "missed, with an error in a change of 21% (23% among films), against a bar of 11% and 64% for predicting no change", "least_change_taken_as_resolved": "26%"}, "refractive index": {"bar": "missed, with an error in a change of 4.1% among films, against a bar of 3.5% and 19% for predicting no change", "least_change_taken_as_resolved": "7%"}, "dielectric constant κ": {"bar": "missed, with an error in a change of 37% (45% among films), against a bar of 15% and 90% for predicting no change", "least_change_taken_as_resolved": "57%"}, "Tauc gap": {"bar": "missed, with an error in a change of 23%, against a bar of 9% and 39% for predicting no change", "least_change_taken_as_resolved": "26%"}, "mean bond length": {"bar": "missed, with an error in a change of 2.7% among films, against a bar of 2% and 22% for predicting no change", "least_change_taken_as_resolved": "4%"}, "mean coordination number": {"bar": "missed, with an error in a change of 13% (15% among films), against a bar of 10% and 69% for predicting no change", "least_change_taken_as_resolved": "17%"}}}, "atoms_in_the_cell": {"Al": 22, "O": 63, "Si": 12, "Y": 4}, "density_g_per_cm3": 3.122, "youngs_modulus_gpa": 107.702, "mean_coordination": 4.447, "mean_bond_length_angstrom": 1.826, "formation_energy_ev_per_atom": -3.187, "static_dielectric_constant": 7.782, "refractive_index": 1.651, "tauc_gap_ev": 6.022, "bulk_modulus_gpa": 72.188, "shear_modulus_gpa": 43.035, "electronic_dielectric_constant": 2.685, "hse06_gap_between_levels_at_gamma_ev": 5.356, "failures": [], "structure_from_the_learned_potential": {"cubic_cell_side_angstrom": 10.708, "positions_angstrom": {"Al": [[8.435, 2.562, 4.118], [1.816, 6.86, 0.652], [2.435, 3.471, 8.047], [1.897, 9.416, 4.786], [2.661, 9.431, 10.692], [9.793, 2.091, 1.449], [8.464, 5.675, 3.539], [3.12, 3.836, 5.033], [9.432, 8.568, 4.464], [4.077, 8.463, 2.636], [1.755, 3.994, 2.073], [5.602, 3.099, 9.177], [2.325, 6.413, 3.847], [1.557, 6.434, 6.544], [6.22, 0.689, 7.214], [10.408, 8.276, 9.503], [7.827, 7.57, 9.685], [9.43, 10.242, 7.127], [9.317, 6.956, 6.878], [8.543, 10.187, 0.46], [1.059, 1.914, 6.062], [6.858, 7.512, 5.308]], "O": [[0.008, 0.815, 6.962], [6.65, 6.297, 3.964], [0.105, 3.247, 5.43], [4.585, 1.904, 3.546], [5.294, 10.674, 8.481], [3.154, 9.719, 3.561], [2.29, 3.287, 3.579], [3.06, 6.142, 10.298], [5.328, 0.362, 5.716], [7.731, 6.453, 6.385], [2.273, 9.918, 6.387], [2.08, 10.141, 9.026], [4.909, 6.311, 8.228], [0.27, 1.168, 2.41], [1.847, 5.753, 2.263], [9.218, 7.199, 8.609], [7.618, 8.894, 4.397], [2.773, 2.904, 1.133], [6.904, 10.469, 10.658], [6.318, 8.395, 8.995], [5.786, 8.729, 2.515], [2.577, 0.465, 0.653], [9.574, 0.94, 0.137], [10.089, 9.821, 8.709], [5.447, 4.544, 2.386], [2.239, 5.344, 5.233], [2.831, 8.175, 1.453], [0.265, 6.045, 0.2], [4.775, 4.597, 4.943], [2.425, 5.356, 7.805], [9.464, 6.913, 4.171], [0.637, 3.291, 7.902], [4.768, 1.94, 10.5], [5.962, 2.39, 7.61], [6.663, 3.479, 10.661], [8.401, 4.252, 4.502], [4.027, 4.004, 8.93], [8.938, 8.579, 10.604], [8.325, 2.454, 2.323], [0.087, 9.598, 3.955], [1.704, 7.654, 4.935], [4.434, 9.428, 10.644], [8.936, 5.398, 1.916], [6.817, 2.357, 4.818], [1.348, 0.837, 4.634], [9.572, 8.653, 6.234], [2.694, 2.741, 6.394], [7.843, 0.116, 7.152], [9.297, 1.06, 4.487], [1.152, 8.365, 10.511], [3.727, 8.471, 8.099], [9.08, 4.306, 10.224], [8.846, 3.7, 7.194], [6.756, 4.537, 8.574], [4.089, 6.756, 3.482], [7.265, 6.193, 10.513], [1.264, 7.834, 7.692], [5.583, 8.063, 6.31], [10.598, 5.682, 6.675], [6.484, 0.405, 3.228], [2.326, 2.154, 9.311], [0.098, 3.627, 1.326], [8.409, 9.797, 2.184]], "Si": [[5.23, 5.495, 3.63], [10.63, 0.524, 3.842], [2.29, 9.134, 7.767], [5.17, 7.856, 7.829], [3.167, 1.854, 10.654], [7.035, 9.602, 2.991], [10.324, 3.999, 6.779], [9.921, 4.988, 0.742], [5.729, 1.197, 4.461], [7.506, 4.708, 9.981], [3.627, 5.615, 8.925], [5.684, 9.893, 9.789]], "Y": [[6.947, 4.14, 6.427], [2.692, 1.165, 2.838], [6.085, 2.592, 1.79], [0.379, 1.004, 9.098]]}}, "structure_relaxed_by_dft": {"cubic_cell_side_angstrom": 10.686, "positions_angstrom": {"Al": [[8.42, 2.553, 4.117], [1.818, 6.845, 0.659], [2.437, 3.464, 8.028], [1.903, 9.412, 4.782], [2.644, 9.411, 0.005], [9.773, 2.084, 1.451], [8.442, 5.666, 3.527], [3.129, 3.827, 5.014], [9.426, 8.548, 4.445], [4.078, 8.448, 2.628], [1.746, 3.987, 2.069], [5.596, 3.083, 9.163], [2.317, 6.411, 3.848], [1.559, 6.428, 6.532], [6.192, 0.678, 7.198], [10.396, 8.252, 9.473], [7.812, 7.553, 9.671], [9.403, 10.221, 7.111], [9.298, 6.942, 6.861], [8.535, 10.168, 0.452], [1.06, 1.913, 6.046], [6.842, 7.506, 5.295]], "O": [[0.001, 0.811, 6.937], [6.645, 6.295, 3.95], [0.094, 3.235, 5.395], [4.571, 1.921, 3.552], [5.263, 10.639, 8.461], [3.164, 9.702, 3.56], [2.275, 3.28, 3.573], [3.073, 6.133, 10.293], [5.302, 0.339, 5.705], [7.71, 6.445, 6.371], [2.271, 9.903, 6.387], [2.074, 10.129, 9.025], [4.909, 6.288, 8.199], [0.275, 1.166, 2.404], [1.833, 5.744, 2.271], [9.196, 7.177, 8.592], [7.613, 8.878, 4.386], [2.762, 2.909, 1.124], [6.891, 10.449, 10.635], [6.305, 8.376, 8.973], [5.787, 8.702, 2.503], [2.582, 0.464, 0.665], [9.554, 0.942, 0.135], [10.063, 9.804, 8.693], [5.44, 4.545, 2.364], [2.25, 5.335, 5.229], [2.817, 8.158, 1.466], [0.282, 6.021, 0.188], [4.781, 4.589, 4.927], [2.42, 5.352, 7.797], [9.457, 6.893, 4.154], [0.642, 3.284, 7.854], [4.762, 1.927, 10.474], [5.944, 2.377, 7.593], [6.667, 3.455, 10.636], [8.369, 4.245, 4.487], [4.021, 3.991, 8.918], [8.929, 8.553, 10.59], [8.305, 2.441, 2.324], [0.102, 9.57, 3.939], [1.705, 7.647, 4.946], [4.422, 9.395, 10.635], [8.912, 5.394, 1.901], [6.808, 2.335, 4.827], [1.349, 0.823, 4.63], [9.551, 8.637, 6.217], [2.696, 2.737, 6.372], [7.811, 0.1, 7.134], [9.27, 1.044, 4.484], [1.151, 8.341, 10.491], [3.705, 8.429, 8.095], [9.067, 4.304, 10.186], [8.818, 3.693, 7.176], [6.735, 4.531, 8.555], [4.082, 6.746, 3.479], [7.231, 6.183, 10.5], [1.241, 7.82, 7.693], [5.556, 8.052, 6.284], [10.576, 5.674, 6.65], [6.455, 0.405, 3.213], [2.312, 2.152, 9.288], [0.093, 3.616, 1.328], [8.405, 9.798, 2.178]], "Si": [[5.226, 5.495, 3.612], [10.605, 0.516, 3.834], [2.278, 9.118, 7.767], [5.156, 7.839, 7.81], [3.158, 1.851, 10.63], [7.03, 9.586, 2.982], [10.292, 3.998, 6.746], [9.907, 4.976, 0.735], [5.71, 1.19, 4.458], [7.489, 4.701, 9.96], [3.628, 5.605, 8.914], [5.667, 9.868, 9.773]], "Y": [[6.913, 4.137, 6.407], [2.687, 1.165, 2.835], [6.067, 2.584, 1.788], [0.364, 1.018, 9.075]]}}, "run_times": ["melt and quench on the learned potential PET-MAD-S 1.6 (with VASP's single points, to correct its pressure), 6 runs (96 to 104 atoms): 2,626 to 3,083 s each on 4 vCPUs (Intel Xeon).", "r²SCAN+rVV10 relaxation in VASP, 6 runs (96 to 104 atoms): 202 to 407 s each on 16 vCPUs (AMD EPYC, Intel Xeon).", "r²SCAN response to a field in VASP, 4 runs (96 to 101 atoms): 778 to 1,209 s each on 16 vCPUs (AMD EPYC, Intel Xeon).", "r²SCAN+rVV10 force constants in VASP, 4 runs (96 to 101 atoms): 399 to 796 s each on 16 vCPUs (AMD EPYC, Intel Xeon).", "r²SCAN+rVV10 elastic constants in VASP, 6 runs (96 to 104 atoms): 599 to 1,033 s each on 16 vCPUs (AMD EPYC, Intel Xeon).", "HSE06 levels in VASP, 4 runs (96 to 101 atoms): 95 to 187 s each on 16 vCPUs (AMD EPYC, Intel Xeon).", "r²SCAN optical spectrum in VASP, 4 runs (96 to 101 atoms): 438 to 586 s each on 16 vCPUs (AMD EPYC)."]}